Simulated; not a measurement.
{"formula": "La2Ni2InAl", "space_group": "Cm", "property": "optical response and colour of a metal", "method": {"name": "r²SCAN", "program": "dft", "known_error": "In our tests on 21 metals, its reflectance near 633 nm missed the measured one by 4 percentage points in the median, but by 19 to 28 in copper, TiN and AuAl₂, and in an earlier test by 38 in VN."}, "notes": ["The spectrum is that of independent particles, without local fields or spin–orbit coupling. The free electrons' damping isn't calculated, but taken as 0.1 eV. The transitions between bands are smeared by 0.1 eV, and their lifetimes, which would smooth peaks and dips, are left out.", "A reflectance is a flat surface's at normal incidence, and the colour is that of its mirror reflection in daylight. They and ε are means over polarisations. The film is free-standing and has that mean ε, and the sunlight is AM1.5G. The sphere is far smaller than the wavelength, and a value for a range is a mean over photon energy.", "r²SCAN misplaces the f levels of La, so the transitions from or to them are unreliable.", "The lowest plasmon is taken as the first energy at which ε₁ rises through zero with an ε₂ under 2, or under 5 if that zero is sharp. The strongest peak of energy loss can lie far higher. Over 8 eV ε₁ often grazes zero, so the plasmon can be many eV wide, and another zero could have counted. Its energy hasn't been tested against measurement."], "structure": {"cell": {"a": 11.682, "b": 4.44, "c": 5.161, "beta": 101.43}, "sites": [["La", "2a", 0, 0, 0], ["La", "2a", 0.252, 0, 0.6372], ["Ni", "2a", 0.3127, 0, 0.1738], ["Ni", "2a", 0.9047, 0, 0.4284], ["In", "2a", 0.5308, 0, 0.5015], ["Al", "2a", 0.715, 0, 0.1332]], "relaxed_in": "r²SCAN", "starting_structure": "a calculated one from the Open Quantum Materials Database"}, "values": {"unscreened_plasma_energy_of_free_electrons_eV": 2.94, "least_unscreened_plasma_energy_over_polarisations_eV": 2.6, "polarisation_of_plasmon_and_onset": "in the direction in which the crystal conducts best", "lowest_plasmon_eV": 12.25, "interband_onset_eV": null, "reflectance_percent": {"450 nm": 51, "550 nm": 51, "633 nm": 53, "650 nm": 54}, "permittivity_at_633_nm": {"ε1": 1.3, "ε2": 19}, "interband_ε2": {"0.5 eV": 44, "0.75 eV": 39, "1 eV": 30, "1.25 eV": 28, "1.5 eV": 24, "2 eV": 19, "3 eV": 15, "5 eV": 6.8}, "colour_CIELAB": {"L*": 77, "a*": 1, "b*": 0, "C*": 1}, "sunlight_absorbed_by_an_opaque_piece_percent": 45, "daylight_through_a_10_nm_film_percent": 24, "width_of_hyperbolic_range_eV": 0.0, "absorption_of_a_small_sphere_in_water_um2_per_um3": {"400 to 700 nm": 15, "700 to 1350 nm": 5.2}, "mean_interband_ε2_from_800_to_2500_nm": 32}, "ground_state": {"method": "r²SCAN", "program": "dft", "energy_above_hull_meV_per_atom": 17, "magnetic_order": "none"}, "notes_on_the_results": {"notes": ["The free electrons' plasma energy is 2.94 eV (3.3 along b, 2.9 nearly perpendicular to the bc plane and 2.6 at 6° from c). The plasmon is given for light polarised in the direction in which the crystal conducts best. That polarisation's ε₁ first rises through zero at 0.63 eV, but with an ε₂ of 51 that is too damped to count as a plasmon. The lowest zero that is sharp, or has little loss, is the plasmon at 12.25 eV.", "For light polarised in the direction in which the crystal conducts best, the ε₂ of the transitions between bands is already over 1 at 0.3 eV, the lowest energy that is looked at, so no onset is given. A clear window, in which it stays under 1 just above the plasmon, is looked for only where the plasmon lies under 5 eV.", "At 633 nm, by axis, ε is −3.4 + 20i at 48° from a, −2.1 + 14i along b and 9.4 + 23i at 37° from c. Depending on the polarisation, the reflectance runs from 51 to 56%, a contrast of 5 points.", "The absorption of a small sphere of it in water has no strong, clear peak between 0.5 and 5 eV, but rises to 71 μm² per μm³ by 5 eV. The sphere's plasmon needs ε₁ near −3.5 and a small ε₂.", "From 0.48 eV to 2.82 eV, ε₁ is negative for one polarisation and positive for another. But to count as hyperbolic it has to be larger in size than ε₂ in both, and no such range is 0.05 eV wide. Within that stretch it comes nearest at 0.96 eV, where ε is −12 + 34i along b and 18 + 31i at 10° from c."]}, "run_times": {"this_property": ["r²SCAN single point with independent-particle optics (6 atoms, 480 k-points, 110 bands, k·p interpolation between the k-points): 2.6 min on 4 vCPUs (AMD EPYC)."]}}